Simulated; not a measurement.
{"formula": "Cr3PdN", "space_group": "P-4m2", "property": "plasma frequency and Fermi velocity", "method": {"name": "r²SCAN", "program": "The DFT code and BoltzTraP2 26.3.1", "known_error": "In our tests on 28 metals, its plasma frequencies missed the measured ones by 13% in the median and were mostly too high, most of all in the magnets Fe and FeSn, at 1.7 and 2.6 times the measured."}, "notes": ["BoltzTraP2 interpolated the bands from 165 irreducible k-points. The sums over the Fermi surface are at 300 K, without spin–orbit coupling. The plasma frequency is Drude's, unscreened. All electrons are taken to have one mean free path λ, which isn't calculated. Correlations that make electrons heavier are left out.", "These are the figures of the magnetic order that is given, and can change much with that order.", "The remaining notes are on the crystal's structure and ground state.", "A non-collinear magnetic order, of which none was calculated, may be lower.", "r²SCAN can give a metal moments that are too large, or that the real one lacks, and can choose the wrong order.", "r²SCAN's large moments on Cr made several metals' volumes over 5% too large in our tests.", "r²SCAN puts the magnetic metals Cr, Fe and Co too low in energy beside many of their compounds, so this crystal's energy above the hull may be too high."], "structure": {"cell": {"a": 3.943, "c": 4.037}, "sites": [["Cr", "1a", 0, 0, 0], ["Cr", "2g", 0, 0.5, 0.4733], ["Pd", "1b", 0.5, 0.5, 0], ["N", "1d", 0, 0, 0.5]], "relaxed_in": "r²SCAN", "starting_structure": "a calculated one from the Materials Project"}, "values": {"plasma_frequency_eV": 2.11, "rms_fermi_velocity_1e5_m_per_s": 1.86, "resistivity_times_mean_free_path_1e-16_ohm_m2": 22.4, "lowest_plasma_frequency_eV": 1.49, "highest_plasma_frequency_eV": 2.37, "resistivity_times_mean_free_path_along_best_axis_1e-16_ohm_m2": 18.9, "resistivity_times_mean_free_path_along_worst_axis_1e-16_ohm_m2": 36.1}, "ground_state": {"method": "r²SCAN", "program": "dft", "energy_above_hull_meV_per_atom": 24, "magnetic_order": "antiferromagnetic"}, "notes_on_the_results": {"notes": ["The plasma frequency is 2.37 eV in the ab plane and 1.49 along c, with a root mean square of 2.11.", "The resistivity times λ is 18.9 × 10⁻¹⁶ Ω m² in the ab plane and 36.1 along c, with a harmonic mean of 22.4.", "The remaining notes are on the crystal's structure and ground state.", "The crystal's relaxation began in space group Pm-3m with 5 atoms in the primitive cell, and didn't keep that symmetry."]}, "run_times": {"this_property": ["r²SCAN single point with band energies, 3 runs (10 atoms, 1,024 k-points, spin-polarised): from 22 s (bands at 72 k-points) to 53 s (bands at 320 k-points) on 16 vCPUs (AMD EPYC), summing to 2.0 min.", "BoltzTraP2, band interpolation and Boltzmann transport, 2 runs (10 atoms, 14 bands): 4 s (72 irreducible k-points) and 5 s (165 irreducible k-points) on 4 vCPUs (Intel Xeon).", "Together these used 33 vCPU-minutes."]}}